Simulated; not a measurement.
{"formula": "Mg2Ge", "space_group": "P4/nmm", "property": "electric field gradients and quadrupole couplings", "method": {"name": "r²SCAN", "program": "dft", "known_error": "In our tests on 74 crystals, 83 quadrupole couplings of various elements lay typically 10% from the measured ones, and within 25% four times in five, though small ones can be far off."}, "notes": ["The gradients are for atoms at rest. Vzz is the tensor's principal value of largest size. A coupling is the size of eQVzz/h, for the isotope's tabulated quadrupole moment Q (Stone, IAEA, INDC(NDS)-0833, 2021). A site's number counts its element's sites in the structure's order."], "caution": "Some of these results are doubtful; see the notes after them.", "values": {"sites": {"Mg1": {"Vzz_1e21_V_per_m2": -0.2, "asymmetry": 0.0, "Vzz_axis": "along c", "isotope": "25Mg", "quadrupole_coupling_size_MHz": 0.946, "highest_NQR_line_MHz": 0.284}, "Mg2": {"Vzz_1e21_V_per_m2": -0.97, "asymmetry": 0.0, "Vzz_axis": "along c (towards a neighbouring Ge)", "isotope": "25Mg", "quadrupole_coupling_size_MHz": 4.68, "highest_NQR_line_MHz": 1.4}, "Ge": {"Vzz_1e21_V_per_m2": -3.0, "asymmetry": 0.0, "isotope": "73Ge", "quadrupole_coupling_size_MHz": 14.2, "highest_NQR_line_MHz": 2.37}}}, "structure": {"origin_choice": 2, "cell": {"a": 4.199, "c": 6.917}, "sites": [["Mg", "2a", 0.75, 0.25, 0], ["Mg", "2c", 0.25, 0.25, 0.3577], ["Ge", "2c", 0.25, 0.25, 0.7445]], "relaxed_in": "r²SCAN", "starting_structure": "a calculated one from the Alexandria database"}, "ground_state": {"method": "r²SCAN", "program": "dft", "energy_above_hull_meV_per_atom": 129, "magnetic_order": "none"}, "notes_on_the_results": {"notes": ["At Ge, a coarser mesh of k-points may change the gradient by up to a quarter, or by 0.04 × 10²¹ V/m² where it is small.", "The remaining notes are on the crystal's structure and ground state.", "The crystal lies 129 meV per atom above another structure of this formula, a measured one (COD 9009014) in space group Fm-3m."]}, "run_times": {"this_property": ["r²SCAN single point with electric field gradients (6 atoms, 3,136 k-points): 9 s on 16 vCPUs (AMD EPYC).", "r²SCAN single point with electric field gradients (6 atoms, 1,452 k-points): 16 s on 4 vCPUs (AMD EPYC).", "Together these used 3.5 vCPU-minutes."]}}